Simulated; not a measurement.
{"formula": "Zr3Te", "space_group": "P4/mmm", "property": "relaxed structure and formation energy", "method": {"name": "r²SCAN", "program": "dft", "known_error": "On compounds other than oxides and halides in our tests, it missed measured formation enthalpies by 0.06 eV per atom and volumes by 1.6% on average. Its competing phases and elements may have used any of our builds. Put on one zero, their energies agreed within 0.13 meV per atom in nine of ten, but about one magnetic run in fifty ended in another state."}, "notes": ["A learned potential took the relaxation's first steps, and DFT finished it. No distortion of lower symmetry was looked for, except any that an order of spins or orbitals brings, so the crystal may be unstable against one.", "The values with spin–orbit coupling rest on a further run, with no atom moved. All the others leave it out.", "The hull is built from a list of measured and predicted phases of these elements, in the same method. Most of those were relaxed by a learned potential and then loosely by DFT, which in a few left the potential's cell as it was.", "In our tests the cohesive energies of 22 transition metals missed by 0.4 eV per atom on average, and a compound carries its elements' errors in proportion.", "The states at the Fermi level are averaged over about 0.1 eV.", "A label such as Zr1 counts that element's sites, in the structure's order.", "The formation energy is relative to ω-Zr (lower in r²SCAN than its usual form) and trigonal Te."], "structure": {"cell": {"a": 3.743, "c": 6.436}, "sites": [["Zr", "1a", 0, 0, 0], ["Zr", "2h", 0.5, 0.5, 0.2573], ["Te", "1b", 0, 0, 0.5]], "relaxed_in": "r²SCAN", "before_relaxation": {"source": "a calculated one from the Alexandria database", "space_group": "P4/mmm", "cell": {"a": 3.75, "c": 6.435}, "sites": [["Zr", "1a", 0, 0, 0], ["Zr", "2h", 0.5, 0.5, 0.2556], ["Te", "1b", 0, 0, 0.5]]}}, "values": {"formation_energy_eV_per_atom": -0.477, "energy_above_hull_meV_per_atom": 100, "cohesive_energy_eV_per_atom": 5.31, "band_gap_eV": 0.0, "states_at_fermi_level_per_eV_per_atom": 0.72, "unenhanced_sommerfeld_coefficient_mJ_per_K2_per_mol_of_atoms": 1.69, "density_g_per_cm3": 7.39, "volume_Å3_per_atom": 22.54, "magnetic_order": "none", "formation_energy_with_spin_orbit_eV_per_atom": -0.472, "band_gap_with_spin_orbit_eV": 0.0, "states_at_fermi_level_with_spin_orbit_per_eV_per_atom": 0.72, "dimensions_of_bonding": 3, "is_polar": false, "nearest_neighbours_Å": {"Zr–Te": 3.07, "Zr–Zr": 3.12}, "neighbours": {"Zr1": "12 Zr (8 at 3.12 and 4 at 3.74 Å) and 2 Te at 3.22 Å", "Zr2": "4 Te at 3.07 Å and 10 Zr (5 at 3.12, 1 at 3.31 and 4 at 3.74 Å)", "Te": "10 Zr (8 at 3.07 and 2 at 3.22 Å)"}, "lowest_mixture_of_other_formulas": [{"formula": "Zr2Te", "space_group": "Pnnm", "share_of_atoms": 0.75, "formation_energy_eV_per_atom": -0.743, "structure_is_by_analogy": true}, {"formula": "Zr", "share_of_atoms": 0.25}], "energy_above_that_mixture_meV_per_atom": 80}, "notes_on_the_results": {"notes": ["Through its 2 Te, Zr1 shares corners with 18 Zr (Zr–Te–Zr 59 to 180°). Through its 4 Te, Zr2 shares a face with 1 Zr, edges with 8 Zr, and corners with 16 Zr (Zr–Te–Zr 59 to 180°).", "The crystal lies 100 meV per atom above another structure of this formula, one from the Materials Project in space group I-4. That structure has a formation energy of −0.577 eV per atom and 23.0 Å³ per atom, and is listed with 16 atoms in its primitive cell. On its own mesh of k-points, that structure's gap is zero in r²SCAN. The Materials Project or the COD lists a sample in that space group.", "No lower state came from starting with parallel or opposed spins."]}, "run_times": {"relaxation_and_ground_state": ["The learned potential PET-MAD, first guess at the structure, which DFT may not use (4 atoms): 11 s on 4 vCPUs (AMD EPYC).", "r²SCAN single point, 12 runs: from 6 s (4 atoms, 384 k-points, light settings) to 16 s (8 atoms, 200 k-points, spin-polarised, light settings) on 4 vCPUs (AMD EPYC), summing to 2.0 min.", "r²SCAN relaxation (4 atoms, 392 k-points, 6 steps): 13 s on 4 vCPUs (AMD EPYC).", "r²SCAN relaxation (4 atoms, 2,268 k-points, 5 steps): 12 s on 16 vCPUs (AMD EPYC).", "r²SCAN single point with band energies (4 atoms, 486 k-points, bands at 234 k-points): 11 s on 4 vCPUs (AMD EPYC).", "r²SCAN single point with density of states (4 atoms, 2,025 k-points): 21 s on 4 vCPUs (AMD EPYC).", "r²SCAN+SOC single point with density of states (4 atoms, 2,025 k-points): 23 s on 16 vCPUs (AMD EPYC).", "Together these used 21 vCPU-minutes."]}}